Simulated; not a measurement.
{"formula": "Hf4C3P", "space_group": "R-3m", "property": "electric field gradients and quadrupole couplings", "method": {"name": "r²SCAN", "program": "dft", "known_error": "In our tests on 74 crystals, 83 quadrupole couplings of various elements lay typically 10% from the measured ones, and within 25% four times in five, though small ones can be far off."}, "notes": ["The gradients are for atoms at rest. Vzz is the tensor's principal value of largest size. A coupling is the size of eQVzz/h, for the isotope's tabulated quadrupole moment Q (Stone, IAEA, INDC(NDS)-0833, 2021). A site's number counts its element's sites in the structure's order.", "Spin–orbit coupling is left out, which can move the gradients at and beside Hf. In our tests it moved some heavy elements' by next to nothing, and Bi's in Bi₂Se₃ by over half."], "caution": "Some of these results are doubtful; see the notes after them.", "values": {"sites": {"Hf1": {"Vzz_1e21_V_per_m2": 5.48, "asymmetry": 0.0, "Vzz_axis": "along c", "isotope": "177Hf", "quadrupole_coupling_size_MHz": 446, "highest_NQR_line_MHz": 95.6}, "Hf2": {"Vzz_1e21_V_per_m2": 0.5, "asymmetry": 0.0, "Vzz_axis": "along c", "isotope": "177Hf", "quadrupole_coupling_size_MHz": 41.0, "highest_NQR_line_MHz": 8.78}, "C1": {"Vzz_1e21_V_per_m2": 0.38, "asymmetry": 0.0}, "C2": {"Vzz_1e21_V_per_m2": 0.21, "asymmetry": 0.0}, "P": {"Vzz_1e21_V_per_m2": -0.75, "asymmetry": 0.0}}}, "structure": {"cell": {"a": 3.358, "c": 33.846}, "sites": [["Hf", "6c", 0, 0, 0.1146], ["Hf", "6c", 0, 0, 0.3714], ["C", "3a", 0, 0, 0], ["C", "6c", 0, 0, 0.2537], ["P", "3b", 0, 0, 0.5]], "relaxed_in": "r²SCAN", "starting_structure": "a calculated one, made by putting other elements into a structure from the Materials Project or the Crystallography Open Database and relaxing it with the learned potential PET-OMat"}, "ground_state": {"method": "r²SCAN", "program": "dft", "energy_above_hull_meV_per_atom": 21, "magnetic_order": "none"}, "notes_on_the_results": {"notes": ["At C1, C2 and P, a coarser mesh of k-points may change the gradient by up to a quarter, or by 0.04 × 10²¹ V/m² where it is small.", "The remaining notes are on the crystal's structure and ground state.", "The crystal lies 21 meV per atom above another structure of this formula, one from OQMD in space group P6_3/mmc."]}, "run_times": {"this_property": ["r²SCAN single point with electric field gradients, 2 runs (8 atoms): 9 s (2,000 k-points) and 15 s (3,456 k-points) on 16 vCPUs (AMD EPYC)."]}}